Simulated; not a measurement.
{"formula": "CaBi2RuO6", "space_group": "C2", "property": "effective masses", "method": {"name": "r²SCAN without spin–orbit coupling or phonons, as the bare bands' conductivity masses, averaged over each edge's carriers at 300 K", "program": "The DFT code and BoltzTraP2 26.3.1", "known_error": "We have no test on magnets or on bands as narrow as its holes', whose masses depend strongly on the functional, and whose real carriers often hop as small polarons."}, "notes": ["A carrier's mass is the harmonic mean over directions.", "The distance to the next band is the least at one k-point, among the states within 0.1 eV of the edge.", "Spin–orbit coupling on its heavy atoms can change the masses markedly.", "The moments are held in their order, which a real crystal may have lost at 300 K. Another order, even of nearly the same energy, can halve or double a heavy mass.", "Values are capped at 50 mₑ. A heavier mass is only rough, and the interpolation's noise can make it far too light.", "The remaining notes are on the crystal's structure and ground state.", "The magnetic orders were compared without spin–orbit coupling, which is strong on Ru, and can change which is lowest.", "r²SCAN can choose the wrong magnetic order, or give one to a crystal that really has none."], "caution": "Some of these results are doubtful; see the notes after them.", "values": {"electron_mass_mₑ": 1.3, "electron_masses_by_direction_mₑ": {"along b": 1.0, "at 10° from the normal to the bc plane": 1.1, "at 10° from c": 2.4}, "electron_density_of_states_mass_mₑ": 1.3, "effective_density_of_conduction_states_at_300_K_per_cm3": 3.6e+19, "distance_to_the_next_conduction_band_of_its_spin_eV": 0.04, "hole_mass_mₑ": 7.4, "hole_masses_by_direction_mₑ": {"along b": 3.3, "along a": 10, "normal to the ab plane": "over 50"}, "hole_density_of_states_mass_mₑ": 13, "effective_density_of_valence_states_at_300_K_per_cm3": 1.2e+21, "distance_to_the_next_valence_band_of_its_spin_eV": 0.39}, "structure": {"cell": {"a": 9.793, "b": 5.651, "c": 6.013, "beta": 122.76}, "sites": [["Ca", "2a", 0, 0, 0], ["Bi", "4c", 0.2404, 0.0406, 0.6971], ["Ru", "2b", 0, 0.4852, 0.5], ["O", "4c", 0.0726, 0.7205, 0.3312], ["O", "4c", 0.082, 0.2517, 0.3394], ["O", "4c", 0.2183, 0.4445, 0.8124]], "relaxed_in": "r²SCAN", "starting_structure": "a calculated one from the Alexandria database"}, "ground_state": {"method": "r²SCAN", "program": "dft", "energy_above_hull_meV_per_atom": 70, "magnetic_order": "antiferromagnetic"}, "notes_on_the_results": {"notes": ["Holes: 3.30 mₑ along b, 10.2 along a and 140 normal to the ab plane, with a harmonic mean of 7.35. Their density-of-states mass, with all bands and valleys, is 12.9 mₑ. At the edge's own wavevector, the next band of its spin lies 0.49 eV lower. Among the states within 0.1 eV of the edge, that vertical distance falls to about 0.39 eV.", "The gap of these bands, 0.81 eV, is well under HSE06's, 1.73, so their edges may be other states than the real ones, or have other shapes.", "The magnetic cell is twice as large as the crystal's primitive cell. That folds the bands, so the next band can be the same one, brought from another wavevector.", "The remaining notes are on the crystal's structure and ground state.", "The crystal's relaxation began in space group R3 with 10 atoms in the primitive cell, and didn't keep that symmetry.", "Without a U, the gap in r²SCAN of a compound with moments on an open d shell can be several times too narrow."]}, "run_times": {"this_property": ["r²SCAN single point with band energies, 6 runs (20 atoms, 168 k-points, spin-polarised): from 37 s (bands at 1 k-point) to 2.4 min (bands at 320 k-points) on 16 vCPUs, summing to 9.4 min.", "BoltzTraP2, band interpolation and Boltzmann transport (20 atoms, 12 bands, 532 irreducible k-points): 12 s on 4 vCPUs (AMD EPYC).", "Together these used 2.5 vCPU-hours."]}}